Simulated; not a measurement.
{"defect": "interstitial H", "place": "1.4 Å into the orthorhombic Hf₀.₅Zr₀.₅O₂ from interface 1, orthorhombic Hf₀.₅Zr₀.₅O₂(100) under amorphous Al₂O₃", "stack": "orthorhombic Hf₀.₅Zr₀.₅O₂(100) on amorphous Al₂O₃", "series": ["interstitial H in a stack of orthorhombic Hf₀.₅Zr₀.₅O₂(100) on amorphous Al₂O₃, by its depth at interface 1, orthorhombic Hf₀.₅Zr₀.₅O₂(100) under amorphous Al₂O₃"], "model": "The clean cell has 285 atoms and is 11.3 × 11.3 Å in the plane. It repeats 13 Å of orthorhombic Hf₀.₅Zr₀.₅O₂ and 11 Å of amorphous Al₂O₃, with no vacuum. The periodic stack has 13 Å of orthorhombic Hf₀.₅Zr₀.₅O₂(100), at its own lattice, and 11 Å of amorphous Al₂O₃, with two abrupt interfaces and no hydrogen. The crystal's longest axis is normal to the interfaces, so it is polarised along them, and not across them. The glass was melted and quenched between the crystal's faces, with springs to keep the crystal whole, on the learned potential NEP89, and then annealed on the learned potential PET-MAD, while a restraint kept the layers from polarising along the normal. This one was chosen from 8 that r²SCAN relaxed, by their energies, gaps, built-in fields and odd coordinations. It was made with Hf, of which Zr then replaced half, in an ordered pattern. r²SCAN aged it by keeping whichever of 322 local disturbances lowered it, and relaxed its atoms and its period. The disorder of so small a cell leaves a built-in field of about 0.3 V/nm in the orthorhombic Hf₀.₅Zr₀.₅O₂, in r²SCAN. It is one model of many possible local structures.", "method": "Plane-wave PAW DFT in our DFT code, with waves that fade out about a cutoff of 510 eV and end at 561, the one k-point (¼, ¼, ¼) and 0.01 eV of Gaussian smearing. The meta-GGA r²SCAN and the screened hybrid HSE06 each relaxed all the atoms, at a fixed lattice. The learned potential PET-MAD, which knows no charge, relaxed 70 starts near this site and proposed 26 forms. Rough neutral single points, and then the relaxed states' orbitals, suggested which charges could be stable with the Fermi level between about 0.0 and 5.8 eV on HSE06's scale below. No charge past ±4 was tried, nor past ±2 in a cell that differs from the clean one only by an O atom or an added H. r²SCAN relaxed the likeliest forms, and some that were built by rule, with the charge +1, 0, −1 or −2. In each charge that it held, it also relaxed any new form among the lowest two that another learned potential found from those forms and 32 or more distortions. That search had two rounds, whose starts and forms are counted together, repeats included. The second had more and other distortions, and handed up to twice as many forms to r²SCAN. HSE06 relaxed the lowest of them and further starts, with the charge +1, 0, −1 or −2. Each charge's lowest state was then solved again, in every functional, with a free spin and a search for lower electronic states. A charge counts only if it stays at the defect. Its periodic images are removed by this study's own solution of Komsa and Pasquarello's model, with a Gaussian charge and a fitted dipole between layers of calculated permittivity, lined up at the far atoms. As a check, HSE06 relaxed each state again in a cell of twice the area, without that search. A layer's band edges are calculated apart, in the same functional on a k-mesh, and lined up by the potential at its inner atoms. They are the bulk material's, and lack a thin layer's confinement, though a monolayer's are those of the lone sheet. A crystal's have r²SCAN's shift from spin–orbit coupling, which nothing else has, and a glass's lie in the tails of its bands. No energy has vibrations or temperature.", "known_errors": "Against 10 measured levels of dangling bonds at Si and SiC under SiO₂, HSE06 was 0.58 eV off on average (28% of the gap). That failed our check, as it did no better between like cases than predicting no change. On Si its +1/0 levels were on average 0.31 eV too low (28%), and its 0/−1 levels 0.13 eV too high (12%). On SiC those of a C adatom over a second-layer C, which may not be the measured centre, were 2.01 eV too high (62%). Against 46 measured levels of main-group defects in bulk crystals, placed in the middle of such stacks' channels, HSE06 gave a value for 43, and was 0.13 eV off on average (7% of the gap). That missed our marks, but beat predicting no change between like cases. Against 24 measured levels of transition metals placed likewise, HSE06 was 0.18 eV off on average (13% of the gap). That passed our check. Against 9 measured levels in insulators, which are less surely assigned, HSE06 gave a value for 7, and was 0.54 eV off on average (8% of the insulator's calculated gap), mostly too low. That missed our marks, but beat predicting no change between like cases. Against 36 measured valence offsets at insulators, HSE06 was 0.73 eV off on average (36% of their size), mostly too low. That missed our marks, but beat predicting no change between like cases. HSE06's isotropic hyperfine couplings were a median of 22% from 9 measured ones. That missed our marks, but beat predicting no change between like cases. A 4×4 k-mesh moved r²SCAN's formation energies of seven defects by up to 0.03 eV (about 1%) in a stack on Si that is 12 Å wide, and a Si vacancy's by 0.18 eV (about 5%) in one of 11 Å. The search for forms had one round unless the method says two, and it can miss a lower one, above all in a glass. After one round, a harder search put some charge over 0.1 eV lower in r²SCAN in 18 of 70 random defects, by 0.55 eV on average (19% of those formation energies) and up to 1.3. After two, a third round did so in 8 of 50 others, by 0.47 eV on average (23% of those formation energies) and up to 1.0. A state with fewer than two unpaired electrons had our DFT code's light search for lower electronic states, and its standard one lowered none of 180 such states. In 139 defects, VASP's r²SCAN levels on the same structures differed by 0.02 eV on average (0.8% of the first layer's HSE06 gap).", "notes": ["In HSE06's charge 0 the H is no atom or hydride, but still a proton on an anion, and each electron beyond charge +1 lies on the stack's own atoms beside it.", "In HSE06 the valence band of amorphous Al₂O₃ reaches into the gap of orthorhombic Hf₀.₅Zr₀.₅O₂, to 0.30 eV, so a level or a Fermi level under that lies in that band.", "At a level outside the gap of orthorhombic Hf₀.₅Zr₀.₅O₂, one of the two charges would in time give its carrier to those bands. It stays at the defect here, since this thin cell's gap is wider or its own atoms hold it."], "conventions": "Edges, levels and orbitals count from each functional's own valence edge of orthorhombic Hf₀.₅Zr₀.₅O₂, where that layer comes nearest to the defect. A formation energy has the Fermi level there, and exchanges atoms with H₂ molecules. Atoms keep their numbers in the clean stack. The near atoms' places count from the defect's centre, with z across the layers. Each is at its periodic image nearest that, so a bond may cross the cell's edge. An IAO charge is an atom's charge in our DFT code's intrinsic atomic orbitals. A distortion includes any shift of whole layers against each other, which so small a cell can exaggerate.", "band_edges_eV": {"HSE06": {"orthorhombic Hf₀.₅Zr₀.₅O₂": {"valence": 0.0, "conduction": 5.57}, "amorphous Al₂O₃": {"valence": 0.3, "conduction": 5.74}}, "HISS": {"orthorhombic Hf₀.₅Zr₀.₅O₂": {"valence": 0.0, "conduction": 6.44}, "amorphous Al₂O₃": {"valence": 0.3, "conduction": 6.81}}, "TASK": {"orthorhombic Hf₀.₅Zr₀.₅O₂": {"valence": 0.0, "conduction": 5.2}, "amorphous Al₂O₃": {"valence": 0.41, "conduction": 6.52}}, "r²SCAN": {"orthorhombic Hf₀.₅Zr₀.₅O₂": {"valence": 0.0, "conduction": 4.45}, "amorphous Al₂O₃": {"valence": 0.39, "conduction": 4.76}}, "G₀W₀ from HSE06, in the bulk crystal, on HSE06's scale, with no like correction to the defect's levels": {"known_error": "G₀W₀'s edges aren't shown to be better than the hybrids'. It has no vertex terms or vibrations, its gap of Si is 1.41 eV, or 26% over the 1.12 measured at room temperature, and a start from r²SCAN made seven crystals' gaps 6 to 15% narrower.", "orthorhombic Hf₀.₅Zr₀.₅O₂": {"valence": -0.77, "conduction": 5.62}}}, "lowest held charges as the Fermi level rises through the gap of orthorhombic Hf₀.₅Zr₀.₅O₂": {"HSE06": ["+1", "−1"], "HISS": ["+1", "−1"], "TASK": ["+1", "−1"], "r²SCAN": ["+1", "−1"]}, "charge_transition_levels": [{"charges": "+1/0", "eV": {"HSE06": 5.36, "HISS": 6.15, "TASK": 5.02, "r²SCAN": 4.51}, "against orthorhombic Hf₀.₅Zr₀.₅O₂": {"in the gap": ["HSE06", "HISS", "TASK"], "over the conduction edge": ["r²SCAN"]}, "in_HSE06": {"both_charges_can_be_the_lowest": false, "mass_weighted_distortion_angstrom_root_u": 6.0, "note": "The two charges differ in their bonds, so the distortion and any relaxation energy include that rebonding, which may have a barrier.", "from the edges of orthorhombic Hf₀.₅Zr₀.₅O₂, eV": {"over_valence": 5.36, "under_conduction": 0.2}, "from the edges of amorphous Al₂O₃, eV": {"over_valence": 5.06, "under_conduction": 0.38}, "at the fixed atoms of charge 0": {"vertical_level_eV": 3.94, "relaxation_energy_eV": 1.42}, "eV in a cell of twice the area": 5.36}}, {"charges": "+1/−1", "eV": {"HSE06": 4.04, "HISS": 4.68, "TASK": 3.4, "r²SCAN": 3.19}, "against orthorhombic Hf₀.₅Zr₀.₅O₂": {"in the gap": ["HSE06", "HISS", "TASK", "r²SCAN"]}, "in_HSE06": {"both_charges_can_be_the_lowest": true, "mass_weighted_distortion_angstrom_root_u": 9.8, "note": "The two charges differ in their bonds, so the distortion and any relaxation energy include that rebonding, which may have a barrier.", "from the edges of orthorhombic Hf₀.₅Zr₀.₅O₂, eV": {"over_valence": 4.04, "under_conduction": 1.52}, "from the edges of amorphous Al₂O₃, eV": {"over_valence": 3.74, "under_conduction": 1.7}, "eV in a cell of twice the area": 4.04}}, {"charges": "0/−1", "eV": {"HSE06": 2.72, "HISS": 3.22, "TASK": 1.78, "r²SCAN": 1.88}, "against orthorhombic Hf₀.₅Zr₀.₅O₂": {"in the gap": ["HSE06", "HISS", "TASK", "r²SCAN"]}, "in_HSE06": {"both_charges_can_be_the_lowest": false, "mass_weighted_distortion_angstrom_root_u": 9.1, "note": "The two charges differ in their bonds, so the distortion and any relaxation energy include that rebonding, which may have a barrier.", "from the edges of orthorhombic Hf₀.₅Zr₀.₅O₂, eV": {"over_valence": 2.72, "under_conduction": 2.84}, "from the edges of amorphous Al₂O₃, eV": {"over_valence": 2.42, "under_conduction": 3.02}, "at the fixed atoms of charge −1": {"vertical_level_eV": 0.67, "relaxation_energy_eV": 2.05}, "eV in a cell of twice the area": 2.71}}, {"charges": "−1/−2", "eV": {"HSE06": 5.9, "HISS": 6.7, "TASK": 5.8, "r²SCAN": 5.07}, "against orthorhombic Hf₀.₅Zr₀.₅O₂": {"over the conduction edge": ["HSE06", "HISS", "TASK", "r²SCAN"]}, "in_HSE06": {"both_charges_can_be_the_lowest": true, "mass_weighted_distortion_angstrom_root_u": 9.0, "note": "The two charges differ in their bonds, so the distortion and any relaxation energy include that rebonding, which may have a barrier.", "from the edges of orthorhombic Hf₀.₅Zr₀.₅O₂, eV": {"over_valence": 5.9, "under_conduction": -0.34}, "from the edges of amorphous Al₂O₃, eV": {"over_valence": 5.6, "under_conduction": -0.16}, "at the fixed atoms of charge −2": {"vertical_level_eV": 4.72, "relaxation_energy_eV": 1.18}, "eV in a cell of twice the area": 5.89}}], "U = E(q+1) + E(q−1) − 2E(q), in eV, by q": {"0": {"HSE06": -2.64, "HISS": -2.93, "TASK": -3.24, "r²SCAN": -2.63}, "−1": {"HSE06": 3.18, "HISS": 3.48, "TASK": 4.02, "r²SCAN": 3.19}}, "charge_states": [{"charge": "+1", "formation_energy_eV": {"HSE06": -2.98, "HISS": -3.6, "r²SCAN": -2.13}, "in_HSE06": {"net_spin_moment_mu_B": 0, "atoms": [{"atom": "H286", "bonds_angstrom": {"O99": 1.006, "Zr43": 2.227}, "bond_angles_degrees": [90.4], "iao_charge": 0.35}], "new_bonds_angstrom": {"Zr43–H286": 2.23, "O99–H286": 1.01}, "largest_move_of_a_host_atom_angstrom": {"within 5 Å": 0.19, "beyond": 0.13}, "included_correction_for_periodic_images_eV": 0.04, "near_atoms_angstrom": {"O137": [0.03, -0.82, 0.54], "H286": [0.06, -0.97, -0.94], "O130": [0.93, 1.24, -0.72], "Hf47": [2.09, -0.2, 0.26], "Al180": [-0.24, 0.17, 2.14], "O99": [-0.35, -1.07, -1.85], "Zr43": [-1.91, -1.4, 0.01], "O115": [-2.27, 0.4, -1.04], "O149": [-0.66, 2.09, 1.43], "Hf38": [-0.45, 1.05, -2.36], "O253": [1.52, 0.62, 2.08], "O265": [-2.06, -0.02, 1.72], "O120": [2.22, -1.74, -1.19], "Hf49": [-2.47, 1.89, 0.39], "O107": [-1.09, 2.72, -1.22], "Zr42": [0.67, 3.21, 0.0], "O237": [0.06, -1.56, 3.03]}}, "change of HSE06's formation energy in a cell of twice the area, eV": -0.01, "higher_forms_without_the_electronic_search": {"HSE06": [{"eV_higher": 0.09, "net_spin_moment_mu_B": 0, "new_bonds_angstrom": {"O130–H286": 1.0}}], "r²SCAN": [{"eV_higher": 0.08, "net_spin_moment_mu_B": 0, "new_bonds_angstrom": {"Hf47–H286": 2.22, "O130–H286": 1.0}}, {"eV_higher": 0.33, "net_spin_moment_mu_B": 0, "new_bonds_angstrom": {"Zr42–H286": 2.24, "O149–H286": 1.0, "Al153–O255": 2.19}, "broken_bonds_angstrom": {"O149–Al161": 2.52}}]}}, {"charge": "0", "formation_energy_eV": {"HSE06": 2.38, "HISS": 2.55, "r²SCAN": 2.37}, "in_HSE06": {"net_spin_moment_mu_B": 1, "atoms": [{"atom": "H286", "bonds_angstrom": {"O137": 0.997}, "iao_charge": 0.34}, {"atom": "Zr43", "bonds_angstrom": {"O143": 2.077, "O115": 2.134, "O128": 2.15, "O104": 2.17, "O99": 2.207, "O137": 2.234, "O265": 2.266}, "iao_charge": 1.46, "iao_charge_in_the_clean_stack": 1.62}], "new_bonds_angstrom": {"O137–H286": 1.0}, "largest_move_of_a_host_atom_angstrom": {"within 5 Å": 0.29, "beyond": 0.13}, "hirshfeld_spins": {"Zr43": 0.28, "Hf49": 0.17, "Hf38": 0.14, "O115": 0.06}, "hyperfine_couplings_MHz": [{"atom": "Zr43", "isotope": "Zr-91", "isotropic": 47.1, "principal_values": [26.2, 52.1, 62.9]}, {"atom": "H286", "isotope": "H-1", "isotropic": -14.1, "principal_values": [-29.8, -20.0, 7.5]}, {"atom": "O115", "isotope": "O-17", "isotropic": -10.3, "principal_values": [-26.8, -2.6, -1.5]}, {"atom": "O137", "isotope": "O-17", "isotropic": -8.9, "principal_values": [-25.8, -0.6, -0.2]}], "localised_orbitals": [{"eV": 4.31, "spin": "up", "filling": 1.0, "share_on_the_near_atoms": 0.82, "largest_shares": {"Zr43": 0.21, "H286": 0.13, "Hf49": 0.12, "Hf38": 0.1}}], "included_correction_for_periodic_images_eV": 0.0, "near_atoms_angstrom": {"H286": [0.0, 0.0, 0.0], "O137": [0.15, -0.76, 0.63], "O130": [0.98, 1.2, -0.65], "O99": [-0.5, -1.09, -1.86], "Al180": [-0.19, 0.2, 2.22], "Hf47": [2.22, -0.21, 0.29], "Zr43": [-1.88, -1.31, -0.14], "Hf38": [-0.5, 0.92, -2.3], "O265": [-2.01, 0.02, 1.69], "O149": [-0.58, 2.1, 1.53], "O253": [1.6, 0.59, 2.16], "O115": [-2.58, 0.43, -1.16], "Hf49": [-2.41, 1.82, 0.39], "O120": [2.23, -1.74, -1.14], "O107": [-1.09, 2.67, -1.18], "Zr42": [0.69, 3.21, 0.01], "O237": [0.09, -1.54, 3.03], "O128": [-1.48, -3.39, -0.49], "O143": [-3.56, -1.69, 1.01], "O104": [-3.46, -1.95, -1.48]}}, "change of HSE06's formation energy in a cell of twice the area, eV": -0.01, "higher_forms_without_the_electronic_search": {"r²SCAN": [{"eV_higher": 0.03, "net_spin_moment_mu_B": 1, "new_bonds_angstrom": {"Hf47–H286": 2.19, "O130–H286": 1.01}}, {"eV_higher": 0.08, "net_spin_moment_mu_B": 1, "new_bonds_angstrom": {"Hf47–H286": 2.2, "O130–H286": 1.02}}]}}, {"charge": "−1", "formation_energy_eV": {"HSE06": 5.1, "HISS": 5.77, "r²SCAN": 4.25}, "in_HSE06": {"net_spin_moment_mu_B": 0, "atoms": [{"atom": "H286", "bonds_angstrom": {"Hf48": 1.955, "Zr43": 1.988}, "bond_angles_degrees": [118.0], "iao_charge": -0.25}, {"atom": "Zr43", "bonds_angstrom": {"H286": 1.988, "O137": 2.041, "O128": 2.075, "O143": 2.089, "O99": 2.118, "O115": 2.264, "O104": 2.27}, "iao_charge": 1.54, "iao_charge_in_the_clean_stack": 1.62}, {"atom": "O265", "bonds_angstrom": {"Al188": 1.843, "Al180": 1.896, "Al161": 2.126, "Hf49": 2.292}, "bond_angles_degrees": [81.8, 83.4, 104.1, 104.7, 117.9, 146.8], "iao_charge": -0.87, "iao_charge_in_the_clean_stack": -0.85}], "new_bonds_angstrom": {"Zr43–H286": 1.99, "Hf48–H286": 1.95, "Al161–O265": 2.13}, "broken_bonds_angstrom": {"Zr43–O265": 3.08}, "largest_move_of_a_host_atom_angstrom": {"within 5 Å": 0.55, "beyond": 0.15}, "localised_orbitals": [{"eV": 1.16, "spin": "both", "filling": 1.0, "share_on_the_near_atoms": 0.85, "largest_shares": {"H286": 0.38, "O137": 0.17, "O128": 0.08, "O145": 0.08}}], "included_correction_for_periodic_images_eV": 0.06, "near_atoms_angstrom": {"O137": [-0.03, -0.48, 0.59], "O130": [1.08, 1.37, -0.82], "Hf47": [2.02, -0.16, 0.23], "Al180": [-0.18, 0.27, 2.21], "Zr43": [-1.58, -1.58, -0.16], "O99": [-0.45, -1.15, -1.9], "Hf38": [-0.48, 0.94, -2.27], "O115": [-2.27, 0.41, -1.0], "O253": [1.59, 0.67, 2.1], "O149": [-0.59, 2.24, 1.43], "H286": [-0.22, -2.77, 0.68], "O265": [-2.07, 0.44, 2.12], "O120": [2.22, -1.71, -1.18], "Hf49": [-2.44, 1.92, 0.42], "O107": [-1.08, 2.71, -1.21], "Zr42": [0.66, 3.32, -0.01], "O237": [0.08, -1.51, 3.04], "O143": [-3.29, -1.59, 1.04], "O128": [-1.72, -3.58, -0.67], "O104": [-3.4, -1.91, -1.47], "Al161": [-1.66, 2.2, 3.24], "Al188": [-3.7, -0.38, 2.37], "Hf48": [-0.48, -4.7, 0.53]}}, "change of HSE06's formation energy in a cell of twice the area, eV": -0.02, "higher_forms_without_the_electronic_search": {"r²SCAN": [{"eV_higher": 0.27, "net_spin_moment_mu_B": 0, "new_bonds_angstrom": {"Hf38–H286": 2.0, "Zr43–H286": 2.08, "Hf49–H286": 1.99}}, {"eV_higher": 0.31, "net_spin_moment_mu_B": 0, "new_bonds_angstrom": {"Zr22–O82": 2.57, "Zr32–H286": 1.97, "Hf38–H286": 1.92}}, {"eV_higher": 0.77, "net_spin_moment_mu_B": 0, "new_bonds_angstrom": {"Zr42–H286": 1.95, "Hf47–H286": 1.92, "Al192–O253": 1.97, "Al200–H286": 1.74}}, {"eV_higher": 0.98, "net_spin_moment_mu_B": 0, "new_bonds_angstrom": {"Zr43–H286": 1.82, "Hf49–H286": 1.81, "Al161–O265": 1.92}, "broken_bonds_angstrom": {"Zr43–O265": 3.39, "Hf49–O265": 2.9}}, {"eV_higher": 1.01, "net_spin_moment_mu_B": 0, "new_bonds_angstrom": {"Hf38–O125": 2.1, "Hf38–O139": 2.22, "Hf38–O141": 2.09, "Hf38–O149": 2.13, "Hf38–O265": 2.32, "Zr43–H286": 2.25, "Hf47–H286": 2.01, "Hf48–O137": 2.01, "Hf49–O70": 2.32, "Hf49–O80": 2.15, "Hf49–O82": 2.04, "Hf49–O99": 2.11, "Hf49–O130": 2.14, "Al180–H286": 1.75}, "broken_bonds_angstrom": {"Hf38–O70": 4.65, "Hf38–O80": 4.42, "Hf38–O82": 5.32, "Hf38–O99": 4.2, "Hf38–O130": 3.61, "Hf47–O137": 3.5, "Hf49–O125": 4.37, "Hf49–O139": 5.09, "Hf49–O141": 5.44, "Hf49–O149": 3.95, "Hf49–O265": 4.32, "O137–Al180": 3.19}}, {"eV_higher": 2.58, "net_spin_moment_mu_B": 0, "new_bonds_angstrom": {"Zr45–O125": 2.51, "O130–H286": 1.02, "Al155–O265": 2.02}, "broken_bonds_angstrom": {"Hf49–O265": 3.42}}]}}, {"charge": "−2", "formation_energy_eV": {"HSE06": 11.0, "HISS": 12.46, "r²SCAN": 9.33}, "in_HSE06": {"net_spin_moment_mu_B": 1, "atoms": [{"atom": "H286", "bonds_angstrom": {"Hf49": 1.97, "Hf38": 2.008, "Zr43": 2.1}, "bond_angles_degrees": [102.2, 104.6, 112.0], "iao_charge": -0.18}, {"atom": "Zr42", "bonds_angstrom": {"O130": 2.119, "O131": 2.132, "O94": 2.206, "O114": 2.255, "O227": 2.273, "O107": 2.284, "O149": 2.337}, "iao_charge": 1.34, "iao_charge_in_the_clean_stack": 1.64}], "new_bonds_angstrom": {"Hf38–H286": 2.01, "Zr43–H286": 2.1, "Hf49–H286": 1.97}, "largest_move_of_a_host_atom_angstrom": {"within 5 Å": 0.4, "beyond": 0.08}, "hirshfeld_spins": {"Zr42": 0.56}, "hyperfine_couplings_MHz": [{"atom": "Zr42", "isotope": "Zr-91", "isotropic": 93.7, "principal_values": [65.6, 87.5, 128.1]}, {"atom": "Hf49", "isotope": "Hf-177", "isotropic": -15.1, "principal_values": [-18.3, -14.2, -12.9]}, {"atom": "O107", "isotope": "O-17", "isotropic": -3.6, "principal_values": [-11.7, -0.7, 1.7]}, {"atom": "O149", "isotope": "O-17", "isotropic": -1.9, "principal_values": [-10.5, 1.6, 3.1]}], "localised_orbitals": [{"eV": 1.5, "spin": "up", "filling": 1.0, "share_on_the_near_atoms": 0.85, "largest_shares": {"H286": 0.3, "O137": 0.17, "O115": 0.13, "O130": 0.06}}, {"eV": 1.5, "spin": "down", "filling": 1.0, "share_on_the_near_atoms": 0.85, "largest_shares": {"H286": 0.31, "O137": 0.17, "O115": 0.13, "O130": 0.06}}, {"eV": 5.14, "spin": "up", "filling": 1.0, "share_on_the_near_atoms": 0.7, "largest_shares": {"Zr42": 0.48}}], "included_correction_for_periodic_images_eV": 0.21, "near_atoms_angstrom": {"H286": [-0.87, 0.7, -0.25], "O137": [0.16, -0.89, 0.7], "O130": [1.12, 1.33, -0.73], "Hf47": [2.05, -0.22, 0.27], "Zr43": [-1.72, -1.22, -0.11], "O99": [-0.51, -1.08, -1.87], "Al180": [-0.18, 0.17, 2.2], "Hf38": [-0.5, 0.94, -2.21], "O265": [-2.0, 0.06, 1.72], "O149": [-0.55, 2.13, 1.66], "O253": [1.6, 0.56, 2.19], "O115": [-2.7, 0.41, -1.14], "Hf49": [-2.34, 1.85, 0.37], "O120": [2.23, -1.74, -1.15], "O107": [-1.17, 2.7, -1.26], "Zr42": [0.64, 3.26, 0.0], "O237": [0.11, -1.57, 3.12], "O227": [2.64, 3.09, 1.09], "O94": [1.88, 3.59, -1.79], "O131": [0.26, 4.71, 1.51], "O114": [-0.08, 5.13, -1.03]}}, "change of HSE06's formation energy in a cell of twice the area, eV": -0.03}], "agreement_of_the_functionals": {"formation_energies_of_one_sign": "4 of 4"}, "run_times": ["r²SCAN relaxation in our DFT code (285 atoms): 179 s on 16 vCPUs (AMD EPYC).", "search of the defect's forms with the learned potential PET-MAD, 2 runs (286 atoms): 338 to 459 s each on 16 vCPUs (AMD EPYC).", "r²SCAN single point with a search for lower states in our DFT code (285 atoms): 318 s on 16 vCPUs (AMD EPYC).", "r²SCAN rough single points on the proposed forms in our DFT code, 7 runs (286 atoms): 146 to 427 s each on 16 vCPUs (AMD EPYC, AMD EPYC 9755, Intel Xeon, Intel Xeon 6975P-C).", "r²SCAN relaxation in our DFT code, 26 runs (285 to 286 atoms): 13 to 47 s each on one H100.", "relaxations with a learned potential, and not DFT, 8 runs (286 atoms): 9 to 22 s each on one shared H100.", "r²SCAN single point with a search for lower states in our DFT code, 6 runs (286 atoms): 16 to 18 s each on one H100.", "HSE06 relaxation in our DFT code (285 atoms): 685 s on 16 vCPUs (AMD EPYC).", "HSE06 single point with a search for lower states in our DFT code (285 atoms): 51 s on one H200.", "HSE06 relaxation in our DFT code, 11 runs (286 to 571 atoms): 20 to 119 s each on one H100.", "HSE06 single point with a search for lower states in our DFT code, 7 runs (286 atoms): 53 to 145 s each on one H100.", "HISS single point with a search for lower states in our DFT code, 4 runs (286 atoms): 70 to 97 s each on one H100.", "HISS single point with a search for lower states in our DFT code (285 atoms): 72 s on one H200.", "TASK single point with a search for lower states in our DFT code, 4 runs (286 atoms): 18 to 22 s each on one H100.", "TASK single point with a search for lower states in our DFT code (285 atoms): 287 s on 16 vCPUs (AMD EPYC)."]}